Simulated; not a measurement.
{"property": "migration barrier, by several methods", "host": "GeO2", "host_structure": "α-quartz", "defect": "interstitial F", "charge": 1, "unpaired_electrons": 0, "definition": "The highest point of the lowest path that was found on which the guest can travel without end in at least one direction, counted from the defect's lowest form (a form is a relaxed local minimum), at a fixed charge and spin. As for diffusion in equilibrium, the path needn't pass through that form, though a guest that starts there has to get out of it first. The guest may take a host atom's site while that atom stays beside it (within 3.3 Å for the lowest form, unless the path has a lower one, and about 4.7 Å on the way, or 0.3 Å more in the larger cell). It leaves out the energy to form the defect, and any trapping at others. That path is r²SCAN's, for travel along [0 0 1]. A rough first look in r²SCAN tried the charges +1 and −1. This one was taken as the lowest of those over part of the gap. It needn't be the stable one at a given Fermi level.", "in_every_method": "The structures are r²SCAN's, in fixed supercells on the host's r²SCAN lattice, and the other methods' values are at those. A method shares the doubts of those that it builds on. There is no zero-point, thermal or spin–orbit term, and the two functionals have no added dispersion term. The values are for supercells with no spin polarisation, and a state with opposite moments on two parts of the defect can be lower. A charged cell has a uniform background, and no correction, which would nearly cancel in a barrier.", "check_against_measurements": "The only measured barriers of interstitials in oxides were of H, Li and He in TiO₂, SnO₂ and In₂O₃. The methods agreed far better with each other than with those. The search can miss a lower form or path, which no later method would mend, and a measured barrier can include trapping or be along a harder direction.", "methods": [{"method": "r²SCAN", "program": "dft", "how": "Plane-wave PAW DFT, on the host's r²SCAN lattice, with the supercell fixed and all atoms free. Forms were relaxed from many starts and joined by climbing-image elastic bands, in r²SCAN at 420 eV, in 72 sites with one mean-value k-point. The search then went on from its low forms and hops in 243 sites with the Γ point. In all it took 226 relaxations and 154 bands in r²SCAN. r²SCAN's barrier is from single points on the deciding structures, at 520 eV with one mean-value k-point. Those runs were made earlier, and aren't among the times below.", "known_error": "It missed 5 measured barriers in oxides by 0.42 eV on average (at worst 1.16 too low).", "barrier_eV": 0.99}, {"method": "HSE06", "program": "dft", "how": "r²SCAN's value, plus the change from r²SCAN to HSE06 in self-consistent single points, in 72 sites at 520 eV with one mean-value k-point.", "known_error": "It missed 5 measured barriers in oxides by 0.44 eV on average (at worst 1.17 too low).", "barrier_eV": 1.46}, {"method": "RPA+ on r²SCAN's orbitals", "program": "dft", "how": "r²SCAN's value, plus the change from r²SCAN to exact exchange with random-phase correlation and a local short-range correction, evaluated once on r²SCAN's orbitals. That is for the whole cell of 72 sites at 500 eV, without the cores' correlation, at the one k-point (½, ½, 0).", "known_error": "It missed 5 measured barriers in oxides by 0.47 eV on average (at worst 1.16 too low). Another k-point moved its change by up to 0.24 eV in a test with a small gap, and by 0.03 or less in four others.", "barrier_eV": 1.21, "each_run_with_its_scf": ["34.8 minutes on 32 vCPUs, with 20 GiB", "20.1 minutes on 32 vCPUs, with 20 GiB"]}, {"method": "RPA+ on HSE06's orbitals", "program": "dft", "how": "HSE06's value, plus the change from HSE06 to exact exchange with random-phase correlation and a local short-range correction, evaluated once on HSE06's orbitals. That is for the whole cell of 72 sites at 500 eV, without the cores' correlation, at the one k-point (½, ½, 0).", "known_error": "It missed 5 measured barriers in oxides by 0.47 eV on average (at worst 1.16 too low). Other k-points moved its change by up to 0.05 eV in five hops in Si and Ge.", "barrier_eV": 1.28, "each_run_with_its_scf": ["37.3 minutes on 32 vCPUs, with 24 GiB", "18.5 minutes on 32 vCPUs, with 24 GiB"]}, {"method": "CCSD(T) embedded in RPA+", "program": "dft", "how": "The value in RPA+ on HSE06's orbitals, plus the change when coupled cluster with singles, doubles and perturbative triples replaces it for 60 electrons on and around 1 F, 3 O and 3 Ge, in the same cell and at the same k-point. It keeps about 8 to 11 virtual natural orbitals for each occupied one, with an MP2 correction for more. The rest of the crystal stays in RPA+.", "known_error": "It missed 5 measured barriers in oxides by 0.46 eV on average (at worst 1.13 too low). A larger region or more virtual orbitals moved it by up to 0.03 eV in five simple closed-shell hops.", "doubts": ["Some of these results are doubtful; see the notes after them."], "barrier_eV": 1.45, "each_run_with_its_scf_and_rpa": ["96.0 minutes on 32 vCPUs, with 37 GiB", "125.8 minutes on 32 vCPUs, with 36 GiB"], "notes_on_the_results": {"doubts": ["A doubles amplitude reaches 0.16, so one determinant may be a poor start."]}}], "warnings_in_those_runs": {"correlation_precision": "With these settings, the correlated method runs partly below double precision."}, "structures": {"about": "r²SCAN's places in the smaller cell, in Å, of the atoms near the change, at the minimum and then at the saddle, where like atoms are paired by nearness. The saddle needn't lie beside the minimum, so the arrows needn't show a single hop, and an atom's periodic image may be nearer to the guest than the place that is shown. A star marks CCSD(T)'s region.", "unit_cell_ang": [[4.986, 0.0, 0.0], [-2.493, 4.318, 0.0], [0.0, 0.0, 5.677]], "supercell_ang": [[9.973, 0.0, 0.0], [-4.986, 8.637, 0.0], [0.0, 0.0, 11.354]], "atoms": ["F* 0.00 0.00 0.00 → -0.54 0.01 -1.59", "O* -0.83 2.24 -0.99 → -0.11 0.49 0.07", "O* 0.11 3.42 -1.12 → -0.19 2.99 -1.14", "Ge* 0.79 1.60 -0.64 → 0.94 1.79 -0.61", "O* -0.94 -0.15 -3.03 → -1.16 -0.12 -3.25", "Ge* -0.05 -1.09 1.52 → -0.05 -0.81 1.34", "Ge* -2.60 -0.37 -2.52 → -2.82 -0.38 -2.57", "O 1.69 1.97 0.78 → 1.88 2.07 0.81", "O -0.66 -2.49 0.75 → -0.69 -2.24 0.63", "O 1.61 -1.13 1.90 → 1.60 -1.03 1.80", "O -2.66 -1.39 -1.09 → -2.85 -1.44 -1.20", "O 1.70 1.19 -2.03 → 1.88 1.28 -1.98", "O -0.96 -0.12 2.61 → -0.93 -0.12 2.66", "Ge -0.05 4.28 -2.73 → -0.11 4.03 -2.57", "O 2.24 -1.35 -1.11 → 2.25 -1.36 -1.10", "O -3.25 1.17 -2.03 → -3.29 1.20 -2.04", "O -0.94 3.29 1.76 → -0.87 3.32 1.73", "O -3.24 2.00 0.74 → -3.16 2.02 0.72", "O -2.65 4.57 -0.23 → -2.72 4.63 -0.13", "Ge -2.57 3.54 1.19 → -2.53 3.56 1.24", "Ge -0.10 -0.78 -4.43 → -0.07 -0.82 -4.52", "O -0.93 3.33 -3.88 → -0.97 3.29 -3.90", "Ge -1.69 -2.77 -0.67 → -1.74 -2.70 -0.70", "Ge 2.38 -0.35 -2.54 → 2.40 -0.31 -2.48", "O -0.69 -3.12 -2.05 → -0.75 -3.09 -2.08", "O 1.54 -1.03 -3.90 → 1.49 -0.98 -3.81"]}, "run_times": ["r²SCAN single point, in the DFT code, 2 runs (73 atoms): 10 to 11 s each on 16 vCPUs (AMD EPYC).", "HSE06 single point, in the DFT code, 2 runs (73 atoms): 32 to 35 s each on 16 vCPUs (AMD EPYC).", "RPA+ single point, in the DFT code, 4 runs (73 atoms): 1,110 to 2,238 s each on 32 vCPUs (Intel Xeon).", "CCSD(T) within RPA+ single point, in the DFT code, 2 runs (73 atoms): 5,759 to 7,550 s each on 32 vCPUs (Intel Xeon)."]}